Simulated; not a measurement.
{"formula": "BaSrCr2O8", "space_group": "R-3", "property": "relaxed structure and formation energy", "method": {"name": "r²SCAN", "program": "dft", "known_error": "On oxides and halides in our tests, it missed measured formation enthalpies by 0.07 eV per atom and volumes by 1% on average. Its competing phases and elements may have used one too. Put on one zero, their energies agreed within 0.13 meV per atom in nine of ten, but about one magnetic run in fifty ended in another state."}, "notes": ["A learned potential took the relaxation's first steps, and DFT finished it. No distortion of lower symmetry was looked for, except any that an order of spins or orbitals brings, so the crystal may be unstable against one.", "The hull is built from a list of measured and predicted phases of these elements, in the same method. Most of those were relaxed by a learned potential and then loosely by DFT, which in a few left the potential's cell as it was.", "In our tests the cohesive energies of 22 transition metals missed by 0.4 eV per atom on average, and a compound carries its elements' errors in proportion.", "A label such as O1 counts that element's sites, in the structure's order.", "Our list of phases has no other structure of this formula, so none was compared.", "In a chromate or an alkali metal's vanadate, the gap in r²SCAN can be too wide, as four were by 15 to 23% in our tests."], "structure": {"cell": {"a": 5.318, "c": 22.486}, "sites": [["Ba", "3a", 0, 0, 0], ["Sr", "3b", 0, 0, 0.5], ["Cr", "6c", 0, 0, 0.2553], ["O", "6c", 0, 0, 0.3279], ["O", "18f", 0.021, 0.3977, 0.4342]], "relaxed_in": "r²SCAN", "before_relaxation": {"source": "a calculated one from the Alexandria database", "space_group": "R-3", "cell": {"a": 5.4, "c": 22.978}, "sites": [["Ba", "3a", 0, 0, 0], ["Sr", "3b", 0, 0, 0.5], ["Cr", "6c", 0, 0, 0.255], ["O", "6c", 0, 0, 0.3272], ["O", "18f", 0.0234, 0.3929, 0.4342]]}}, "values": {"formation_energy_eV_per_atom": -2.521, "energy_above_hull_meV_per_atom": 47, "cohesive_energy_eV_per_atom": 5.32, "band_gap_eV": 3.41, "gap_is_direct": false, "least_direct_gap_eV": 3.43, "density_g_per_cm3": 4.13, "volume_Å3_per_atom": 15.3, "magnetic_order": "none", "dimensions_of_bonding": 3, "is_polar": false, "nearest_neighbours_Å": {"Cr–O": 1.63, "Sr–O": 2.54, "Ba–O": 2.86}, "neighbours": {"Ba": "12 O (6 at 2.86 and 6 at 3.07 Å) [BaO₁₂ cuboctahedron]", "Sr": "6 O at 2.54 Å [SrO₆ octahedron]", "Cr": "4 O (1 at 1.63 and 3 at 1.64 Å) [CrO₄ tetrahedron]", "O1": "1 Cr at 1.63 Å and 3 Ba at 3.07 Å", "O2": "1 Cr at 1.64 Å, 1 Sr at 2.54 Å and 1 Ba at 2.86 Å"}, "shortest_distances_of_other_pairs_Å": {"Ba–Cr": 3.54, "Sr–Cr": 3.66}, "lowest_mixture_of_other_formulas": [{"formula": "BaCrO4", "space_group": "Pnma", "share_of_atoms": 0.5, "formation_energy_eV_per_atom": -2.583, "structure_is_from": "the Materials Project"}, {"formula": "SrCrO4", "space_group": "P2_1/c", "share_of_atoms": 0.5, "formation_energy_eV_per_atom": -2.553, "structure_is_from": "the Materials Project"}], "energy_above_that_mixture_meV_per_atom": 47}, "notes_on_the_results": {"notes": ["Through its 12 O, Ba shares edges with 6 Ba and 6 Cr, and corners with 6 Sr. Through its 6 O, Sr shares corners with 6 Ba and 6 Cr. Through its 4 O, Cr shares edges with 3 Ba, and corners with 3 Sr.", "The formation energy is relative to bcc Ba, fcc Sr (ferromagnetic in r²SCAN, unlike the real metal; the moments lower that metal by about 8 meV per Sr atom), antiferromagnetic bcc Cr and O₂ molecules.", "No moments survive from a start with parallel spins.", "The band gap is indirect, from the zone-boundary point k = (0, 0.5, 1) to Γ. The least direct gap lies at the zone-boundary point k = (0, 0.5, 1). Here k is in the reciprocal axes of the conventional cell."]}, "run_times": {"relaxation_and_ground_state": ["The learned potential PET-OMat, first guess at the structure, which DFT may not use (12 atoms): 16 s on 4 vCPUs (Intel Xeon).", "r²SCAN single point, 2 runs (12 atoms): 10 s (49 k-points, spin-polarised) and 14 s (196 k-points) on 4 vCPUs (AMD EPYC).", "r²SCAN relaxation (12 atoms, 49 k-points, 7 steps): 12 s on 4 vCPUs (AMD EPYC).", "r²SCAN single point with band energies, 2 runs (12 atoms, 49 k-points): 8 s (bands at 10 k-points) and 12 s (bands at 69 k-points) on 4 vCPUs (AMD EPYC).", "Together these used 4.8 vCPU-minutes."]}}